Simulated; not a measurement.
{"formula": "Sr2CaPt", "space_group": "Cmcm", "property": "electric field gradients and quadrupole couplings", "method": {"name": "r²SCAN+rVV10", "program": "dft", "known_error": "These runs use's own PAW data, which differ from the ground state's."}, "notes": ["The gradients are for atoms at rest. Vzz is the tensor's principal value of largest size. A coupling is the size of eQVzz/h, for the isotope's tabulated quadrupole moment Q (Stone, IAEA, INDC(NDS)-0833, 2021).", "Spin–orbit coupling is left out, which can move the gradients at and beside Pt. In our tests it moved some heavy elements' by next to nothing, and Bi's in Bi₂Se₃ by over half.", "We haven't compared a gradient at Pt with measurement, so the known error doesn't cover it."], "caution": "Some of these results are doubtful; see the notes after them.", "structure": {"cell": {"a": 4.176, "b": 13.648, "c": 9.868}, "sites": [["Sr", "8f", 0, 0.1468, 0.0686], ["Ca", "4c", 0, 0.4087, 0.25], ["Pt", "4c", 0, 0.7636, 0.25]], "relaxed_in": "r²SCAN+rVV10", "starting_structure": "a calculated one from the Alexandria database"}, "values": {"sites": {"Sr": {"Vzz_1e21_V_per_m2": 2.78, "asymmetry": 0.21, "isotope": "87Sr", "quadrupole_coupling_size_MHz": 20.5, "highest_NQR_line_MHz": 3.4}, "Ca": {"Vzz_1e21_V_per_m2": 2.7, "asymmetry": 0.31, "isotope": "43Ca", "quadrupole_coupling_size_MHz": 2.67, "highest_NQR_line_MHz": 0.566}, "Pt": {"Vzz_1e21_V_per_m2": 8.6, "asymmetry": 0.94, "Vzz_axis": "along a"}}}, "ground_state": {"method": "r²SCAN+rVV10", "program": "dft", "energy_above_hull_meV_per_atom": 37, "magnetic_order": null}, "notes_on_the_results": {"notes": ["By Löwdin's projections in the DFT code, Pt's d orbitals hold 9.19 electrons, and dxy + dx²−y² − (dxz + dyz)/2 − dz² is 0.00, with z along the axis of Vzz. These counts move charge from anions to cations, so they compare only between sites with like neighbours, and to about 0.03 electron. A positive imbalance makes Vzz more positive, but uneven p orbitals, which aren't counted, often outweigh it.", "The gradient at Pt is what is left of large parts that cancel.", "At Sr and Ca, a coarser mesh of k-points may change the gradient by up to a quarter, or by 0.04 × 10²¹ V/m² where it is small.", "Where the asymmetry is near 1, Vzz's sign and axis say little.", "The remaining notes are on the crystal's structure and ground state.", "Another structure of this formula, one from Alexandria in space group Pnma, lies 8 meV per atom below the crystal."]}, "run_times": {"this_property": ["r²SCAN+rVV10 single point with electric field gradients (8 atoms, 1,470 k-points): 1.8 min on 4 vCPUs (Intel Xeon).", "r²SCAN+rVV10 single point with electric field gradients on a coarser k-mesh as a check (8 atoms, 750 k-points): 1.8 min on 4 vCPUs (Intel Xeon).", "r²SCAN+rVV10 single point (8 atoms, 400 k-points): 15 s on 16 vCPUs (AMD EPYC).", "Together these used 18 vCPU-minutes."]}}